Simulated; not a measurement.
{"material": "amorphous Sb₃₅As₁₇Te₄₈", "family": "infrared chalcogenide glasses", "design": {"base": "Te", "second": "As", "second_percent": 17, "third": "Sb", "third_percent": 35, "fourth": null, "fourth_percent": 0}, "nominal_atomic_percent": {"As": 17.0, "Sb": 35.0, "Te": 48.0}, "method": "One cell of this glass, which learned potentials quenched from the melt and DFT then relaxed. One cell's values scatter about the glass's. The melts were cooled under a load, which was chosen to bring six trial glasses near their measured densities. So fast a quench leaves more disorder than a real glass has, and the composition may really crystallise or unmix. VASP then calculated the cells in r²SCAN+rVV10 at one k-point, without spin. A cell counts as relaxed if no force is over 0.15 eV/Å. A learned potential proposes how the ions follow a strain or a field, and directions in which it slides are pinned. That can leave one cell's modulus a fifth too high. The moduli are Voigt's averages, an upper bound. Neighbours are counted within 0.4 Å of the sum of their covalent radii but not across four-membered rings, and their means are over the atoms. The mean bond length averages each kind of bond's median. The formation energy is from the elements' crystals and molecules, whose runs had their own cutoff and k-meshes, with no correction. The electrons' responses are plain r²SCAN's. The spectrum is of independent electrons on a finer mesh, with the empty bands raised by HSE06's shift. Tauc's line is fitted where α is 100,000 to 400,000 per cm. The index is at 1550 nm, from that spectrum alone. The index leaves out the defects' absorption, below the Tauc gap or under 0.25 eV in r²SCAN. A nearly gapless cell's index can be a fifth from the others'.", "check_against_measurements": {"summary": "Against measurements on chalcogenide films and glasses, this method's mean error, and its root-mean-square error in a change, were: density 3% low and 4% (32 cases, and 1 with no value); Young's modulus 14% low and 20% (32 cases); index 7% high and 11% (18 cases); dielectric constant κ 4% high and 24% (8 cases, and 2 with no value); Tauc gap 22% low and 29% (27 cases). Over amorphous materials of all sorts, they were 1% high and 2% for 50 bond lengths, and 1% high and 13% for 53 coordination numbers. Between like materials the Tauc gap did no better than predicting no change. There were too few cases to judge dielectric constant κ. No formation energy or thermal conductivity was compared.", "properties": {"density": {"bar": "met", "least_change_taken_as_resolved": "10%"}, "Young's modulus": {"bar": "missed, with an error in a change of 20%, against a bar of 13% and 44% for predicting no change", "least_change_taken_as_resolved": "22%"}, "refractive index": {"bar": "missed, with an error in a change of 11%, against a bar of 3.5% and 22% for predicting no change", "least_change_taken_as_resolved": "13%"}, "mean bond length": {"bar": "missed, with an error in a change of 2.7% among films, against a bar of 2% and 22% for predicting no change", "least_change_taken_as_resolved": "4%"}, "mean coordination number": {"bar": "missed, with an error in a change of 13% (15% among films), against a bar of 10% and 69% for predicting no change", "least_change_taken_as_resolved": "17%"}}, "failed": {"Tauc gap, between like materials": "an error in a change of 29%, against a bar of 9% and 24% for predicting no change"}}, "atoms_in_the_cell": {"As": 17, "Sb": 35, "Te": 48}, "density_g_per_cm3": 5.808, "youngs_modulus_gpa": 23.849, "mean_coordination": 2.72, "mean_bond_length_angstrom": 2.836, "formation_energy_ev_per_atom": 0.045, "static_dielectric_constant": 46.142, "refractive_index": 5.448, "tauc_gap_ev": 0.517, "bulk_modulus_gpa": 20.568, "shear_modulus_gpa": 9.125, "electronic_dielectric_constant": 21.711, "hse06_gap_between_levels_at_gamma_ev": 0.678, "failures": [], "structure_from_the_learned_potential": {"cubic_cell_side_angstrom": 14.769, "positions_angstrom": {"As": [[5.186, 6.357, 6.801], [8.68, 6.96, 5.866], [7.205, 11.29, 11.442], [7.734, 12.269, 13.641], [2.607, 4.951, 0.805], [11.987, 0.326, 3.325], [3.079, 4.726, 11.727], [5.938, 5.67, 3.141], [9.166, 8.799, 13.309], [6.776, 13.268, 2.3], [10.101, 4.942, 5.522], [1.193, 11.341, 7.34], [9.183, 9.935, 11.02], [5.874, 0.226, 3.844], [9.15, 14.115, 12.777], [8.787, 12.26, 3.294], [1.279, 1.116, 1.057]], "Sb": [[7.445, 3.734, 1.808], [2.656, 13.197, 10.505], [6.639, 2.796, 12.312], [6.61, 4.514, 5.484], [14.094, 14.667, 6.78], [12.267, 3.058, 8.584], [5.222, 11.078, 2.635], [0.951, 6.876, 1.676], [5.312, 13.554, 13.741], [1.704, 14.576, 13.087], [2.986, 4.964, 7.414], [13.232, 8.465, 3.082], [5.448, 6.757, 0.049], [1.04, 12.244, 3.658], [12.523, 0.652, 11.996], [1.739, 10.615, 14.626], [9.338, 13.519, 5.652], [0.765, 2.234, 3.477], [3.262, 3.797, 3.154], [6.038, 0.832, 7.762], [5.297, 7.259, 9.601], [7.988, 13.658, 10.372], [11.633, 7.214, 11.581], [3.134, 9.38, 7.053], [12.794, 9.152, 13.56], [12.059, 11.675, 8.643], [11.795, 4.875, 14.629], [10.872, 8.592, 6.231], [8.068, 4.591, 8.813], [13.615, 5.216, 12.373], [13.757, 14.4, 1.216], [14.334, 6.931, 7.446], [4.13, 7.693, 4.704], [0.518, 3.432, 14.742], [8.169, 7.438, 3.279]], "Te": [[10.306, 10.749, 14.624], [6.623, 13.163, 6.471], [3.413, 13.776, 7.685], [8.239, 1.422, 4.094], [3.658, 11.663, 4.918], [7.811, 1.115, 14.254], [9.938, 4.848, 2.744], [8.805, 2.113, 10.0], [11.516, 7.556, 0.783], [4.81, 1.701, 1.759], [0.575, 11.317, 9.9], [10.73, 5.465, 8.419], [11.429, 3.329, 11.606], [7.914, 6.842, 10.582], [4.546, 2.507, 5.899], [12.648, 13.032, 4.767], [8.667, 1.835, 7.028], [4.009, 7.194, 12.372], [0.334, 1.848, 11.661], [7.746, 5.147, 14.026], [10.314, 13.743, 1.717], [4.61, 3.964, 9.739], [6.862, 9.231, 14.62], [12.963, 8.521, 9.471], [1.594, 6.105, 4.836], [1.952, 0.083, 4.817], [13.593, 4.421, 2.027], [4.005, 2.966, 13.502], [5.283, 10.024, 8.751], [3.194, 8.725, 1.58], [9.525, 11.009, 7.373], [0.498, 7.517, 13.648], [2.715, 12.839, 1.38], [11.176, 11.659, 11.361], [2.083, 7.352, 8.972], [6.702, 9.591, 4.666], [13.228, 2.427, 5.81], [13.935, 10.751, 1.573], [14.194, 9.814, 6.063], [12.081, 1.463, 14.675], [12.498, 5.964, 5.131], [11.835, 14.49, 8.678], [10.724, 9.699, 3.68], [14.634, 4.488, 9.06], [3.929, 11.261, 12.646], [14.343, 12.802, 13.146], [5.497, 0.079, 11.176], [1.668, 0.808, 9.013]]}}, "structure_relaxed_by_dft": {"cubic_cell_side_angstrom": 14.939, "positions_angstrom": {"As": [[5.263, 6.393, 6.943], [8.719, 7.123, 5.973], [7.31, 11.407, 11.566], [7.842, 12.347, 13.798], [2.597, 4.957, 1.002], [12.118, 0.281, 3.297], [3.121, 4.726, 11.833], [6.005, 5.742, 3.254], [9.332, 8.868, 13.364], [6.78, 13.462, 2.277], [10.223, 5.136, 5.707], [1.281, 11.367, 7.374], [9.307, 10.038, 11.069], [5.878, 0.302, 3.817], [9.266, 14.213, 12.975], [8.799, 12.456, 3.281], [1.215, 1.168, 0.943]], "Sb": [[7.454, 3.802, 1.913], [2.651, 13.289, 10.569], [6.688, 2.716, 12.442], [6.672, 4.556, 5.569], [14.353, 14.667, 6.754], [12.248, 3.304, 8.815], [5.328, 11.193, 2.63], [0.975, 6.962, 1.725], [5.45, 13.653, 13.903], [1.943, 0.078, 13.443], [3.072, 4.966, 7.536], [13.334, 8.634, 3.052], [5.508, 6.89, 14.928], [1.111, 12.391, 3.632], [13.014, 0.491, 12.052], [1.877, 10.669, 14.799], [9.283, 13.847, 5.575], [0.67, 2.1, 3.604], [3.119, 3.828, 3.401], [6.077, 0.816, 7.878], [5.295, 7.36, 9.874], [8.139, 13.797, 10.544], [11.732, 7.386, 11.712], [3.255, 9.447, 7.283], [12.953, 9.26, 13.753], [12.082, 11.849, 8.6], [11.824, 4.943, 14.882], [10.86, 8.812, 6.27], [8.106, 4.813, 9.023], [13.651, 5.351, 12.606], [13.876, 14.603, 1.164], [14.441, 7.048, 7.481], [4.14, 7.792, 4.932], [0.554, 3.542, 14.89], [8.211, 7.502, 3.351]], "Te": [[10.499, 10.837, 14.634], [6.662, 13.36, 6.521], [3.485, 13.733, 7.859], [8.273, 1.426, 4.084], [3.679, 11.663, 4.859], [7.969, 1.123, 14.414], [9.997, 4.931, 2.919], [8.855, 2.271, 10.078], [11.571, 7.639, 0.741], [4.824, 1.823, 1.862], [0.581, 11.369, 9.889], [10.774, 5.741, 8.616], [11.739, 3.266, 11.65], [7.895, 6.88, 10.958], [4.602, 2.546, 6.008], [12.939, 13.147, 4.693], [8.648, 1.9, 7.177], [3.928, 7.257, 12.531], [0.532, 1.98, 11.737], [7.731, 5.07, 14.237], [10.442, 13.872, 1.724], [4.774, 4.047, 9.904], [7.041, 9.266, 14.81], [13.076, 8.654, 9.552], [1.63, 6.11, 5.03], [2.083, 0.006, 4.787], [13.719, 4.391, 1.977], [4.01, 2.983, 13.589], [5.305, 10.171, 9.086], [3.274, 8.763, 1.559], [9.536, 11.202, 7.358], [0.512, 7.527, 13.885], [2.753, 12.958, 1.327], [11.259, 11.868, 11.346], [2.142, 7.408, 9.045], [6.692, 9.683, 4.744], [13.695, 2.303, 5.824], [14.108, 10.838, 1.529], [14.442, 9.924, 6.016], [12.184, 1.347, 14.625], [12.612, 6.144, 5.224], [11.987, 14.693, 8.503], [10.831, 9.893, 3.692], [14.71, 4.601, 9.136], [4.083, 11.329, 12.916], [14.759, 13.159, 13.178], [5.632, 14.931, 11.288], [1.763, 0.751, 9.279]]}}, "run_times": ["melt and quench on a learned NEP in LAMMPS, and an anneal on PET-MAD-S 1.6, 6 runs (100 atoms): 1,143 to 1,389 s each on 4 vCPUs (AMD EPYC).", "r²SCAN+rVV10 relaxation in VASP, 6 runs (100 atoms): 602 to 2,817 s each on 16 vCPUs (AMD EPYC).", "r²SCAN response to a field in VASP, with no result, 2 runs: 127 to 162 s each on 16 vCPUs (AMD EPYC, Intel Xeon).", "r²SCAN+rVV10 elastic constants in VASP, 6 runs (100 atoms): 1,146 to 1,497 s each on 16 vCPUs (AMD EPYC).", "HSE06 levels in VASP, 4 runs (100 atoms): 198 to 243 s each on 16 vCPUs (AMD EPYC).", "r²SCAN optical spectrum in VASP, 4 runs (100 atoms): 750 to 806 s each on 16 vCPUs (AMD EPYC).", "r²SCAN response to a field in VASP, 2 runs (100 atoms): 3,206 to 4,928 s each on 16 vCPUs (AMD EPYC).", "r²SCAN+rVV10 force constants in VASP, 2 runs (100 atoms): 549 to 992 s each on 16 vCPUs (AMD EPYC)."]}